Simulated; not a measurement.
{"formula": "HfRh4Zn2In", "space_group": "P4/mmm", "property": "electron–phonon coupling and superconductivity", "method": {"name": "Harmonic phonons and their coupling to the electrons by linear response in PBEsol, with spin–orbit coupling, and then the isotropic Eliashberg equations, with an assumed μ* of 0.13, the conventional value (arXiv:cond-mat/9604124), which we take at the phonons' root mean square energy", "program": "dft", "known_error": "In our tests on 11 heavy superconductors it gave 0.4 to 3.4 times the measured transition temperatures, and typically 0.8 times."}, "notes": ["The mesh of phonons stands for a supercell 12 Å wide. The electrons' smearing of 0.4 eV, with which the phonons were calculated, can hide a weak charge-density wave. For the sums over the Fermi surface, the phonons and their coupling were interpolated onto a much denser mesh.", "A transition temperature of zero means that none was found down to 0.1 K.", "It's in PBEsol since we don't run r²SCAN's linear response with spin–orbit coupling."], "caution": "Some of these results are doubtful; see the notes after them.", "structure": {"cell": {"a": 4.375, "c": 6.26}, "sites": [["Hf", "1a", 0, 0, 0], ["Rh", "4i", 0, 0.5, 0.2498], ["Zn", "1b", 0, 0, 0.5], ["Zn", "1c", 0.5, 0.5, 0], ["In", "1d", 0.5, 0.5, 0.5]], "relaxed_in": "r²SCAN", "starting_structure": "a calculated one from the Open Quantum Materials Database"}, "values": {"electron_phonon_coupling_lambda": 0.09, "lambda_by_the_element_that_moves": {"Hf": 0.01, "Rh": 0.04, "Zn": 0.02, "In": 0.01}, "three_lowest_branches_share_of_lambda_percent": 29, "most_strongly_coupled_share_of_the_zone_that_gives_half_of_lambda_percent": 34, "superconducting_temperature_K": 0.0, "superconducting_temperature_at_other_mu_star_K": {"0.10": 0, "0.16": 0}, "superconducting_temperature_anisotropic_K": 0.0, "sommerfeld_coefficient_with_phonon_enhancement_mJ_per_K2_per_mol_of_formula_units": 3.8, "states_of_both_spins_at_fermi_level_per_eV_per_atom": 0.18, "plasma_energy_eV": 3.5, "root_mean_square_fermi_speed_1e6_m_per_s": 0.62, "coupling_weighted_logarithmic_mean_phonon_energy_meV": 15, "coupling_weighted_root_mean_square_phonon_energy_meV": 18, "lambda_times_mean_square_phonon_energy_meV2": 26, "phonon_energy_below_which_half_of_lambda_lies_meV": 16, "highest_phonon_energy_meV": 30}, "ground_state": {"method": "r²SCAN", "program": "dft", "energy_above_hull_meV_per_atom": 0, "magnetic_order": "none"}, "notes_on_the_results": {"notes": ["The values aren't for the structure given, but for the one to which it relaxes again in PBEsol without spin–orbit coupling, where its volume is 1.4% smaller.", "With an eighth of the points on the mesh for the Fermi surface, λ comes out 1% lower. The density of states on the mesh for the Fermi surface is 4% above the converged one, so λ is probably about as much too high. The figure that is given for the states at the Fermi level is the converged one, and not the mesh's. The phonons' own mesh wasn't refined. At q = (0.5, 0, 0), q = (0.5, 0, 0.5), q = (0.5, 0.5, 0) and q = (0.5, 0.5, 0.5) in the reciprocal axes of the cell that is given, where a distortion would double the primitive cell, the phonons are merely interpolated, so an instability there could be missed."]}, "run_times": {"this_property": ["PBEsol single point, 2 runs (8 atoms): 5 s (72 k-points) and 11 s (720 k-points) on 4 vCPUs (Intel Xeon).", "PBEsol relaxation (8 atoms, 288 k-points, 6 steps): 13 s on 4 vCPUs (Intel Xeon).", "PBEsol+SOC DFPT electron–phonon coupling with its ground state, Boltzmann resistivity and Eliashberg equations (8 atoms, 486 k-points, 18-point q-mesh, 9,216-point fine k- and q-mesh): 38 min on 60 vCPUs (Intel Xeon).", "Together these used 38 vCPU-hours."]}}